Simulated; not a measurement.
{"formula": "Li2Bi(CO3)(PO4)", "space_group": "P2_1", "property": "refractive index and optical absorption", "method": {"name": "r²SCAN with spin–orbit coupling, by independent particles, with the shift that would give HSE06's gap without the coupling, and without excitons, local fields or phonons", "program": "dft", "known_error": "In our tests it missed 15 measured gaps of compounds of Tl, Pb or Bi by 0.4 eV on average, mostly too low, and eight refractive indices were 4% too high."}, "notes": ["Each transition is smeared by 0.1 eV, which limits how well an onset is placed.", "Local fields, which are strong in a molecule or a molecular ion, would lower the index most along its bonds, and can halve the birefringence, though they hardly changed a carbonate's.", "The remaining notes are on the crystal's structure and ground state.", "With spin–orbit coupling a gap in r²SCAN is usually too narrow, so it needn't be nearer the real one than the gap without."], "caution": "The crystal's structure or ground state is in some doubt; see the notes after the results.", "values": {"refractive_index_at_long_wavelengths": 1.8, "electronic_permittivity": 3.24, "refractive_index_at_589_nm": 1.84, "refractive_index_at_589_nm_by_polarisation": {"at 21° from a": 1.79, "along b": 1.82, "at 11° from c": 1.92}, "birefringence_at_long_wavelengths": 0.114, "birefringence_at_589_nm": 0.128, "abbe_number": 24, "onset_of_direct_absorption_at_1_per_μm_eV": 4.4, "onset_above_band_gap_eV": 0.06, "onset_of_direct_absorption_at_10_per_μm_eV": 4.41, "direct_absorption_at_589_nm_per_μm": 0, "efficiency_of_an_ideal_solar_cell_0.5_μm_thick_by_direct_absorption_percent": 0.0}, "structure": {"cell": {"a": 4.817, "b": 6.874, "c": 9.112, "beta": 99.96}, "sites": [["Li", "2a", 0.1384, 0, 0.07], ["Li", "2a", 0.3186, 0.7825, 0.7727], ["Bi", "2a", 0.225, 0.6431, 0.3436], ["C", "2a", 0.4039, 0.6084, 0.0516], ["P", "2a", 0.2279, 0.152, 0.3842], ["O", "2a", 0.0754, 0.3233, 0.296], ["O", "2a", 0.1527, 0.6761, 0.062], ["O", "2a", 0.1409, 0.9693, 0.2892], ["O", "2a", 0.162, 0.1355, 0.5427], ["O", "2a", 0.4415, 0.0446, 0.8287], ["O", "2a", 0.45, 0.6864, 0.5951], ["O", "2a", 0.4882, 0.6067, 0.9278]], "relaxed_in": "r²SCAN", "starting_structure": "a calculated one from the Alexandria database"}, "ground_state": {"method": "r²SCAN", "program": "dft", "energy_above_hull_meV_per_atom": 41, "magnetic_order": "none"}, "notes_on_the_results": {"notes": ["Every transition is moved up by 0.86 eV, which without the coupling would make the least direct gap 5.38 eV, as in HSE06. The coupling narrows r²SCAN's least direct gap by 0.98 eV, to 3.54 eV, which the shift makes 4.40 eV. It narrows r²SCAN's band gap by 0.89 eV, and the same change turns the 5.24 eV in HSE06 into 4.34 eV.", "Up to 11 eV, the mean ε₂, smoothed by 0.1 eV, has peaks of 2.5 at 4.9 eV, 2.3 at 6.7 eV, 2.9 at 7.5 eV and 3.3 at 9.1 eV.", "Without the coupling, by the same functional and shift, absorption would reach 1 per μm at 5.38 eV, which is 0.14 eV above its band gap of 5.24 eV; the index at 589 nm would be 1.80; the Abbe number would be 33.8; a film's efficiency would be 0.0%.", "The remaining notes are on the crystal's structure and ground state.", "Learned potentials relaxed some other structures of this formula and put them higher, and DFT didn't calculate them, so one may still be lower.", "Without spin–orbit coupling, a wide gap in r²SCAN of an oxide of Bi is typically within about 10% of the measured edge of absorption."]}, "run_times": {"this_property": ["r²SCAN single point (24 atoms, 36 k-points): 27 s on 4 vCPUs (Intel Xeon).", "HSE06 single point with band energies (24 atoms, 16 k-points, bands at 6 k-points): 35 s on 16 vCPUs (Intel Xeon).", "r²SCAN+SOC single point with band energies (24 atoms, 36 k-points, with a search for the band edges over many further k-points): 31 s on 16 vCPUs (Intel Xeon).", "r²SCAN+SOC single point with independent-particle optics (24 atoms, 40 k-points, 1,080-point k-mesh for the optics, 278 bands): 22 min on 16 vCPUs (Intel Xeon).", "r²SCAN single point with independent-particle optics (24 atoms, 40 k-points, 1,080-point k-mesh for the optics, 139 bands): 4.0 min on 16 vCPUs (Intel Xeon).", "r²SCAN single point with independent-particle optics (24 atoms, 60 k-points, 30-point k-mesh for the optics, 139 bands, k·p interpolation between the k-points): 2.0 min on 4 vCPUs (Intel Xeon).", "Together these used 7.3 vCPU-hours."]}}